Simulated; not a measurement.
{"formula": "RbCoF3", "space_group": "Pm-3m", "property": "relaxed structure and ground state", "method": {"name": "LAK", "program": "VASP 6.6.1", "in_general": "The crystal is relaxed with density functional theory in VASP, a plane-wave PAW code, using LAK, a meta-GGA functional, with spin. DFT starts from a learned potential's guess (PET-MAD or PET-OMat) where that lies near the starting structure, and from the starting structure too where the guess goes far. A few collinear magnetic orders are tried wherever a moment survives, and the relaxation keeps the starting symmetry unless such an order lowers it. All this is at 0 K, for perfectly ordered crystals, without zero-point energy, spin–orbit coupling, a Hubbard U or long-range dispersion forces. VASP gives the energies, forces and stresses, and our own optimiser moves the atoms and the cell, with the stress corrected for the finite cutoff."}, "caution": "Some of these results are doubtful; see the notes after them.", "structure": {"cell": {"a": 4.133}, "sites": [["Rb", "1a", 0, 0, 0], ["Co", "1b", 0.5, 0.5, 0.5], ["F", "3c", 0, 0.5, 0.5]], "relaxed_in": "LAK", "starting_structure": "a calculated one from the Materials Cloud three-dimensional crystals database, as copied in the data set Massive Atomic Diversity", "before_relaxation": {"space_group": "Pm-3m", "cell": {"a": 4.081}, "sites": [["Rb", "1a", 0, 0, 0], ["Co", "1b", 0.5, 0.5, 0.5], ["F", "3c", 0, 0.5, 0.5]]}}, "values": {"volume_Å3_per_atom": 14.12, "density_g_per_cm3": 4.74, "formation_energy_eV_per_atom": -2.809, "band_gap_eV": 2.02, "least_direct_gap_eV": 2.05, "magnetic_order": "antiferromagnetic", "net_spin_moment_μB_per_formula_unit": 0.0, "largest_atomic_spin_moment_μB": 2.64}, "notes_on_the_results": {"notes": ["Relaxed RbCoF₃: space group Pm-3m, 5 atoms in the primitive cell, 14.12 Å³ per atom, 4.74 g/cm³", "Neighbours: Rb has 12 F at 2.92 Å [RbF₁₂ cuboctahedron]. Co has 6 F at 2.07 Å [CoF₆ octahedron]. F has 2 Co at 2.07 Å (180° apart) and 4 Rb at 2.92 Å. The shortest Rb–Co distance is 3.58 Å.", "Formation energy: −2.809 eV per atom, from bcc Rb (space group Im-3m), ferromagnetic fcc Co (space group Fm-3m; LAK puts this form 66 meV per atom lower than hcp Co) and F₂ molecules.", "Magnetism: antiferromagnetic, with no net moment. Spins are opposed in all of the Co–Co pairs at 4.13 Å and in none at 5.85 Å. The spins form alternating (111) layers, 2.4 Å apart. The pairs that F bridges at over 140° are Co–F–Co at 4.13 Å (180°), all opposed. The moments within atomic spheres, whose radii are about 0.4 of each atom's shortest bond and so grow with it, are Co ±2.64 μB.", "This is the lowest state found from 19 collinear starts. On one structure close to the final one, rougher runs with fewer k-points give the states these energies in meV per Co, by the share of Co–Co pairs that are opposed: this order (all at 4.13 Å), −73; 2/3 at 4.13 Å, −40; 1/3 at 4.13 Å, −8.2; parallel, 0. With the full k-points, this state lies 131 meV per Co below parallel spins. Its orbitals stay ordered only under a strain of 1.5%, more than they cause, so that was kept, and its energy is a little above its minimum.", "The starting symmetry leaves electrons in a partly filled degenerate level, so strains that split it were tried too, and led to this state. Parallel spins weren't found with it split alike, so the difference between the two isn't a coupling of spins alone, and isn't counted as one.", "That distortion strains the crystal by up to 1.5%, which is averaged out in the structure above.", "Band gap (LAK): 2.02 eV, indirect. The least direct gap is 2.05 eV. That is in the zone of the magnetic cell, which is twice as large as the crystal's primitive cell and folds its bands."]}, "run_times": {"this_calculation": ["VASP, LAK single point, 27 runs: from 37 s (5 atoms, 5×5×5 k-mesh, spin-polarised, light settings) to 28 min (10 atoms, 36 k-points, spin-polarised, light settings) on 4 vCPUs, summing to 2.0 h.", "The learned potential PET-OMat, finite-difference Hessian to precondition DFT's relaxation, 10 runs: from 8 s (5 atoms) to 11 s (10 atoms) on 4 vCPUs (Intel Xeon), summing to 98 s.", "VASP, LAK relaxation, 3 runs (5 atoms, spin-polarised): from 3.1 min (7×7×7 k-mesh, 3 steps) to 6.5 min (128 k-points, 4 steps) on 4 vCPUs (AMD EPYC), summing to 15 min.", "VASP, LAK relaxation, 7 runs (spin-polarised): from 3.4 min (5 atoms, 250 k-points, 3 steps) to 14 min (10 atoms, 5×5×5 k-mesh, 3 steps) on 16 vCPUs, summing to 56 min.", "VASP, LAK single point with band energies (10 atoms, 5×5×5 k-mesh, bands at 80 k-points, spin-polarised): 8.4 min on 16 vCPUs (AMD EPYC).", "Together these used 26 vCPU-hours."]}}